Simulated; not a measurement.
{"formula": "Hf5NbZn4", "space_group": "P4/mmm", "property": "optical response and colour of a metal", "method": {"name": "r²SCAN", "program": "dft", "known_error": "In our tests on 21 metals, its reflectance near 633 nm missed the measured one by 4 percentage points in the median, but by 19 to 28 in copper, TiN and AuAl₂, and in an earlier test by 38 in VN."}, "notes": ["The spectrum is that of independent particles, without local fields or spin–orbit coupling. The free electrons' damping isn't calculated, but taken as 0.1 eV. The transitions between bands are smeared by 0.1 eV, and their lifetimes, which would smooth peaks and dips, are left out.", "A reflectance is a flat surface's at normal incidence, and the colour is that of its mirror reflection in daylight. They and ε are means over polarisations. The film is free-standing and has that mean ε, and the sunlight is AM1.5G. The sphere is far smaller than the wavelength, and a value for a range is a mean over photon energy.", "The lowest plasmon is taken as the first energy at which ε₁ rises through zero with an ε₂ under 2, or under 5 if that zero is sharp. The strongest peak of energy loss can lie far higher. Over 8 eV ε₁ often grazes zero, so the plasmon can be many eV wide, and another zero could have counted. Its energy hasn't been tested against measurement."], "values": {"unscreened_plasma_energy_of_free_electrons_eV": 3.48, "least_unscreened_plasma_energy_over_polarisations_eV": 1.74, "polarisation_of_plasmon_and_onset": "across c", "lowest_plasmon_eV": 16.63, "interband_onset_eV": null, "reflectance_percent": {"450 nm": 53, "550 nm": 54, "633 nm": 55, "650 nm": 54}, "permittivity_at_633_nm": {"ε1": 4.6, "ε2": 25}, "interband_ε2": {"0.5 eV": 52, "0.75 eV": 37, "1 eV": 35, "1.25 eV": 25, "1.5 eV": 22, "2 eV": 24, "3 eV": 16, "5 eV": 10}, "colour_CIELAB": {"L*": 78, "a*": 1, "b*": 1, "C*": 1}, "sunlight_absorbed_by_an_opaque_piece_percent": 44, "daylight_through_a_10_nm_film_percent": 20, "width_of_hyperbolic_range_eV": 0.0, "absorption_of_a_small_sphere_in_water_um2_per_um3": {"400 to 700 nm": 13, "700 to 1350 nm": 5.2}, "mean_interband_ε2_from_800_to_2500_nm": 32}, "structure": {"cell": {"a": 3.317, "c": 16.573}, "sites": [["Hf", "1a", 0, 0, 0], ["Hf", "2g", 0, 0, 0.1959], ["Hf", "2g", 0, 0, 0.3952], ["Nb", "1d", 0.5, 0.5, 0.5], ["Zn", "2h", 0.5, 0.5, 0.0974], ["Zn", "2h", 0.5, 0.5, 0.2941]], "relaxed_in": "r²SCAN", "starting_structure": "a calculated one from the Alexandria database"}, "ground_state": {"method": "r²SCAN", "program": "dft", "energy_above_hull_meV_per_atom": 34, "magnetic_order": "none"}, "notes_on_the_results": {"notes": ["The free electrons' plasma energy is 3.48 eV (4.1 across c and 1.7 along c). The plasmon is given for light polarised across c, where the crystal conducts best. That polarisation's ε₁ first rises through zero at 0.85 eV, but with an ε₂ of 33 that is too damped to count as a plasmon. The lowest zero that is sharp, or has little loss, is the plasmon at 16.63 eV.", "For light polarised across c, the ε₂ of the transitions between bands is already over 1 at 0.3 eV, the lowest energy that is looked at, so no onset is given. A clear window, in which it stays under 1 just above the plasmon, is looked for only where the plasmon lies under 5 eV.", "At 633 nm, depending on the polarisation, it reflects 56% across c and 53% along c, a contrast of 3 points.", "The absorption of a small sphere of it in water has no strong, clear peak between 0.5 and 5 eV, but rises to 52 μm² per μm³ by 5 eV. The sphere's plasmon needs ε₁ near −3.5 and a small ε₂.", "From 0.3 eV, the lowest energy that is looked at, to 0.83 eV, ε₁ is negative for one polarisation and positive for another, and that is the widest of several such stretches. But to count as hyperbolic it has to be larger in size than ε₂ in both, and no such range is 0.05 eV wide. Within that stretch it comes nearest at 0.64 eV, where ε is −23 + 44i across c and 13 + 53i along c."]}, "run_times": {"this_property": ["r²SCAN single point with independent-particle optics (10 atoms, 324 k-points, 162-point k-mesh for the optics, 181 bands, k·p interpolation between the k-points): 66 s on 4 vCPUs (AMD EPYC)."]}}